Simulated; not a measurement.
{"step": "Si2H6* → 2 SiH3*", "covered_by": "Me-amd*, 4 in the cell, or 2.4 a nm²", "abbreviations": {"Me-amd": "N,N'-dimethylacetamidinate, C4H9N2"}, "face": "Ru(10-15)", "about": "Part of a network of reactions for the thermal atomic layer deposition of Ru on itself. The slab was cut from the crystal at rev-vdW-DF2's lattice (a = 2.711, c = 4.276 Å), and is 7.2 Å thick, with its lowest 50% of atoms held. It has narrow (0001) terraces, between steps of both close-packed sorts. In rev-vdW-DF2's tests of this slab with Cl, CO and an adatom, a finer k-mesh than the energies' moved an energy of adsorption by up to 0.01 eV (0.6%), a wider cell (where the site was the same) by 0.01 eV (0.6%), and more held layers by 0.13 eV (7.0%), where the percentages are of those energies' mean size.", "method": "Plane-wave PAW DFT in our DFT code. rev-vdW-DF2 made the structures and vibrations, from starts that learned potentials proposed, and r²SCAN+rVV10, optB88-vdW and RPBE are single points on those structures. optB88-vdW is close kin to rev-vdW-DF2, so their agreement shows little. RPBE has no dispersion, so it binds large fragments too weakly, to the slab and to each other. A star marks what is adsorbed. Energies are electronic, with no zero-point energy unless they say so. PET-MAD ran with D3 dispersion. The slab is Ru100, with its lowest 50 atoms held, in a cell of 1.69 nm² by 25 Å, with a dipole correction. Its k-mesh is 2×2 shifted for structures and 2×2 shifted for energies, which are extrapolated from a Gaussian smearing of 0.2 eV. Each energy had a search for lower electronic states. rev-vdW-DF2's also tested for a magnet, and the other methods have spin only where it found one. In a bond or a structure the slab's atoms are marked (s) and the layer's (l), and z is from the slab's highest atom under the layer alone. Atoms count as bonded within 1.22 times the sum of their covalent radii plus 0.1 Å, and hollows of different stacking aren't told apart. Wavenumbers are with the slab held still, so by the reduced mass the stretch of a bond to one of its atoms is too low, by up to about half where that atom is much the lighter. The layer is held still too, so the stretch of a heavy atom's bond to one of its light atoms can be several times too low. The layer's copies are spectators, and whatever the equation names is added to them. Every structure has that same count, which stay whole on the slab but are arranged anew, and its energy is taken against the layer alone, as its own search arranged it, which needn't be the lowest way. What is added can squeeze the spectators into the rest of a small cell, which can cost more than on a wide face at this coverage. Only a metal atom that is added, bare or in a complex, may bond to spectators, and not if one of its ligands is their like. Any other bond to one counts as another species, and so as another step. Whether such a layer would form, or last at a process's temperature, isn't tested here. Each reactant and product is at its lowest found, in a cell of its own with the whole layer. But Si2H6* was sought by landing the free molecule, so a lower form may lie behind a barrier. A path may pass through such a form, and the values still count from the given one.", "the_layer_alone_in_rev-vdW-DF2": {"copies_by_their_bonds": {"N to 1 Ru (×2)": 4}}, "search": "The learned potential PET-MAD began 18 scans and 40 guesses with the bonds half made, tried tops in 96 further arrangements of the spectators, and refined the lowest. Another search began from a low pose of Si2H6* that DFT had relaxed. DFT tried only the lowest few paths, and a lower one may exist. Moves between sites, of the spectators too, are taken to be faster than the step.", "known_errors": ["Against 15 barriers of small molecules on Ru, Rh, Ir and NiAl, derived from measurements (three are those of functionals that match molecular beams, one of them RPBE), the mean absolute error was 0.41 eV (46% of the mean size) in rev-vdW-DF2, 0.50 (55%) in r²SCAN+rVV10, 0.35 (39%) in optB88-vdW and 0.16 (18%) in RPBE. On average rev-vdW-DF2 put the 7 from the gas 0.56 eV (77%) too low, the 5 splittings on the surface 0.29 eV (31%) too low and the 3 recombinations 0.28 eV (22%) too high. In rev-vdW-DF2, 29 differences between them of over 0.2 eV (0.87 on average) were 58% off, and 86% had the right sign. So rev-vdW-DF2 missed our pass mark (0.2 eV and 25%, with differences under 50% off and 85% right in sign). RPBE met it. Trends between faces are barely tested. No measured case had a halogen, a precursor or a large ligand, or was on Mo or a silicide.", "That check is of clean faces. Among spectators only two values were checked, water's binding among O on Ru and CO's barrier to burning among O on Rh (with 0.44 of a layer, against the measured 0.5), and the mean absolute error was 0.18 eV (20% of the mean size) in rev-vdW-DF2, 0.33 (37%) in r²SCAN+rVV10, 0.18 (21%) in optB88-vdW and 0.27 (30%) in RPBE. These are too few for a pass.", "A lower arrangement may exist. A fragment that is no step's reactant has seldom had such a start.", "Of 161 random states and tops on covered faces, a search twice as long from another seed found one lower by over 0.1 eV for 29 (18%), by 1.12 eV at most, and only a higher one for 25. It found one for 1 of the 2 that had none.", "In 14 random cases with no spin in the narrower cells, VASP's r²SCAN+rVV10 gave the saddles' heights over their two ends within 0.008 eV of this program's on average (1.0% of their mean size), and 0.04 eV at worst."], "outcome": "On the lowest proposed path DFT couldn't converge this step's saddle, so the barrier is only an estimate, which may be too high or too low. The top is no stationary point: DFT relaxed it with its reacting coordinates held where PET-MAD's path was highest, and with springs on any other bond within the adsorbate that was about to part. ", "reaction_energy_eV": {"covered": {"rev-vdW-DF2": -0.67, "r²SCAN+rVV10": -0.59, "optB88-vdW": -0.72, "RPBE": -1.23, "range": "0.64 eV, 80% of their mean size (0.13 eV without RPBE)", "signs": "agree"}}, "in_rev-vdW-DF2": {"apart": {"Si2H6*": "Si to 3 Ru (×2); H to 1 Ru (×4)", "SiH3*": "Si to 5 Ru; H to 1 Ru (×2)"}, "at_the_top": {"bonds_to_the_slab_Å": {"Si1–Ru(s)": [2.28, 2.29, 2.84, 2.9], "H2–Ru(s)": [1.71], "H3–Ru(s)": [1.69], "Si5–Ru(s)": [2.31, 2.38, 2.48], "H6–Ru(s)": [1.71], "H7–Ru(s)": [1.72]}, "own_bonds_Å": {"Si1–H2": 1.77, "Si1–H3": 1.77, "Si1–H4": 1.5, "Si5–H6": 1.77, "Si5–H7": 1.74, "Si5–H8": 1.5}, "bader_charge_e": 0.24, "bader_charges_e": {"Si1": 1.5, "H2": -0.37, "H3": -0.32, "H4": -0.65, "Si5": 1.53, "H6": -0.38, "H7": -0.43, "H8": -0.64}, "work_function_eV": {"the_layer_alone": 2.95, "with_it": 2.94}, "wavenumbers_cm-1": "158i 170 223 233 322 358 377 387 443 460 492 556 615 623 853 872 891 1120 1598 1642 1669 1726 2074 2083", "to_the_nearest_spectators_Å": ["H7–H(l) 2.11", "H4–H(l) 2.61", "Si5–H(l) 3.29"]}}, "notes": ["Some of the clean face's values are from a cell of another width."], "doubts": ["The barrier to getting through the layer from the gas has no estimate here, and may be what limits this step.", "Some of these results are doubtful; see the notes after them."], "notes_on_the_results": {"doubts": ["In rev-vdW-DF2 3 of 5 starts of Si2H6* didn't stay as they were. The lowest of those became SiH2SiH2* + 2 H*, 0.02 eV above the given state, which may be short-lived.", "On PET-MAD 26 of 56 starts of Si2H6* broke up, so it may split where it reaches the slab, as most of those starts put it in a ready hole in the layer. Its state is only the lowest that stayed whole.", "In rev-vdW-DF2 3 of 4 starts of SiH3* didn't stay as they were. The lowest of those became SiH* + 2 H*, 0.62 eV below the given state, which may be short-lived.", "In rev-vdW-DF2 3 of 5 starts of SiH3* on the clean face didn't stay as they were. The lowest of those became SiH* + 2 H*, 0.84 eV below the given state, which may be short-lived."]}, "run_times": ["a search for a fragment's layers with the learned potential PET-MAD (220 atoms): 7,335 s on 16 vCPUs (AMD EPYC).", "anneals by molecular dynamics, and relaxations with a learned potential, and not DFT (160 atoms): 135 s on one shared H100.", "relaxations with a learned potential, and not DFT (160 atoms): 3 s on one shared H100.", "rev-vdW-DF2 relaxation of a slab in our DFT code, 4 runs (160 atoms): 774 to 1,105 s each on 16 vCPUs (AMD EPYC).", "rev-vdW-DF2 single point on a slab in our DFT code, with a search for lower electronic states, 3 runs (160 to 168 atoms): 194 to 986 s each on 16 vCPUs (AMD EPYC, Intel Xeon).", "a search for a fragment's poses with the learned potential PET-MAD (108 atoms): 1,037 s on 16 vCPUs (Intel Xeon).", "a search for a step's saddles with the learned potential PET-MAD, 3 runs (108 to 168 atoms): 1,421 to 6,218 s each on 16 vCPUs (AMD EPYC, Intel Xeon).", "a search for a fragment's poses among spectators with the learned potential PET-MAD (168 atoms): 2,179 s on 16 vCPUs (AMD EPYC).", "rev-vdW-DF2 search for a saddle and its ends in our DFT code, with the learned potential PET-MAD choosing the steps, 2 runs (168 atoms): 5,624 to 6,632 s each on 16 vCPUs (AMD EPYC, Intel Xeon).", "r²SCAN+rVV10 single point on a slab in our DFT code, with a search for lower electronic states, 2 runs (160 to 168 atoms): 316 to 423 s each on 16 vCPUs (AMD EPYC, Intel Xeon).", "optB88-vdW single point on a slab in our DFT code, with a search for lower electronic states, 2 runs (160 to 168 atoms): 80 to 101 s each on 16 vCPUs (AMD EPYC).", "RPBE single point on a slab in our DFT code, with a search for lower electronic states, 2 runs (160 to 168 atoms): 51 to 68 s each on 16 vCPUs (AMD EPYC, Intel Xeon).", "rev-vdW-DF2 force constants of an adsorbate by finite differences in our DFT code, 2 runs (168 atoms): 754 to 915 s each on 16 vCPUs (AMD EPYC, Intel Xeon)."]}